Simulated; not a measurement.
{"formula": "MgWO4", "space_group": "P2/c", "property": "relaxed structure and ground state", "method": {"name": "BLYP", "program": "dft", "in_general": "The crystal is relaxed with density functional theory in a plane-wave PAW code, using BLYP, a GGA functional, with spin. DFT starts from a learned potential's guess (PET-MAD or PET-OMat) where that lies near the starting structure, and from the starting structure too where the guess goes far. A few collinear magnetic orders are tried wherever a moment survives, and the relaxation keeps the starting symmetry unless such an order lowers it. All this is at 0 K, for perfectly ordered crystals, without zero-point energy, spin–orbit coupling, a Hubbard U or long-range dispersion forces."}, "values": {"volume_Å3_per_atom": 11.57, "density_g_per_cm3": 6.51, "formation_energy_eV_per_atom": -2.609, "band_gap_eV": 3.22, "least_direct_gap_eV": 3.28, "magnetic_order": "none"}, "structure": {"cell": {"a": 4.762, "b": 5.814, "c": 5.014, "beta": 90.63}, "sites": [["Mg", "2e", 0, 0.1724, 0.25], ["W", "2f", 0.5, 0.6816, 0.25], ["O", "4g", 0.243, 0.1259, 0.6003], ["O", "4g", 0.2855, 0.3909, 0.0626]], "relaxed_in": "BLYP", "starting_structure": "a measured one from the Crystallography Open Database", "before_relaxation": {"space_group": "P2/c", "cell": {"a": 4.695, "b": 5.683, "c": 4.937, "beta": 90.93}, "sites": [["Mg", "2e", 0, 0.175, 0.25], ["W", "2f", 0.5, 0.6818, 0.25], ["O", "4g", 0.245, 0.123, 0.599], ["O", "4g", 0.28, 0.394, 0.065]]}}, "measured": ["Measured at an unlisted temperature: a = 4.695 Å, b = 5.683 Å, c = 4.937 Å and β = 90.93° (Zeitschrift für Kristallographie 207, 193, 1993; COD 9013903). The relaxed volume is 5.4% larger. In the measured cell, the relaxed fractional coordinates put every atom within 0.04 Å of its measured place."], "notes_on_the_results": {"notes": ["Relaxed MgWO₄: space group P2/c, 12 atoms in the primitive cell, 11.57 Å³ per atom, 6.51 g/cm³", "Neighbours: Mg has 6 O (2 at 2.09, 2 at 2.11 and 2 at 2.22 Å) [MgO₆ octahedron, angles 77 to 105°]. W has 6 O (2 at 1.81, 2 at 1.93 and 2 at 2.18 Å) [WO₆ octahedron, uneven bonds, angles 74 to 104°]. O1 has 1 W at 1.81 Å and 2 Mg at 2.11 and 2.22 Å. O2 has 2 W at 1.93 and 2.18 Å and 1 Mg at 2.09 Å. The shortest Mg–Mg distance is 3.21 Å, W–W 3.28 Å and Mg–W 3.54 Å.", "Formation energy: −2.609 eV per atom, from hcp Mg (space group P6_3/mmc), bcc W (space group Im-3m) and O₂ molecules.", "Magnetism: no moments survive from a start with parallel spins.", "Band gap (BLYP): 3.22 eV, indirect, from the zone-boundary point k = (0.5, 0, 0) to the zone-boundary point k = (0, 0.5, 0). The least direct gap is 3.28 eV, at the zone-boundary point k = (0, 0.5, 0). Here k is in the reciprocal axes of the conventional cell."]}, "run_times": {"this_calculation": ["BLYP single point, 2 runs (12 atoms): 6 s (256 k-points) and 8 s (72 k-points, spin-polarised) on 4 vCPUs (Intel Xeon).", "BLYP relaxation (12 atoms, 72 k-points, 10 steps): 25 s on 4 vCPUs (Intel Xeon).", "BLYP single point with band energies, 2 runs (12 atoms, 72 k-points): 10 s (bands at 48 k-points) and 33 s (bands at 147 k-points) on 4 vCPUs (Intel Xeon).", "Together these used 5.5 vCPU-minutes."]}}